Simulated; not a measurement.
{"film": "amorphous La₂O₃", "guest": "Ir", "charge": "+1", "method": "Plane-wave PAW DFT in our DFT code, at Γ, in fixed periodic cells with one added atom of the guest. Many starts were proposed by a learned potential, and r²SCAN found every structure here, with a cutoff of 330 eV, coarse grids and a held total spin. Energies are single points at those structures, with a free spin and the program's search for lower electronic states, in r²SCAN, r²SCAN+rVV10 and PBEsol at 570 eV, and in HSE06 and DD-PBE0 at 510 eV. (The cutoffs are smooth, and the program's warnings quote their upper ends, 10% higher.) Another method may prefer another site, spin or path than r²SCAN's. DD-PBE0 is PBE0 with 1/ε∞ of exact exchange, here 0.24. A full shell with a wide gap was tested for a magnetic state only in r²SCAN. There is no spin–orbit coupling, and no thermal or zero-point term. A cell's highest filled and lowest empty Kohn–Sham levels are given where they lie at the guest, shifted for its images, which can put them outside the gap.", "cells": "The film is modelled by 6 periodic cells, with no surface, which were chosen from 9 for a low energy and a wide gap. First the learned potential PET-MAD-S 1.6 quenched them from the melt at a median rate of about 400 K/ps, with springs to keep hot anions from pairing. r²SCAN, in an earlier build of our DFT code, then aged each by keeping whichever of over 100 local disturbances lowered it, and r²SCAN+rVV10 relaxed it to zero stress. This record uses 2 of them. Cell 2 is left out, as its film partly crystallised during the searches.", "check_against_measurements": "This film and charge haven't been checked. In the method's main check, which it missed, singly charged ions' barriers in SiO₂ and As₂Se₃ were about a quarter too low. Six looser comparisons were from 56% too low to 31% too high, and four disputed or doubtful measurements were missed by factors of 2 to 9.", "known_errors": "Cells' barriers scatter by a median 21% of their mean. A missed chain leaves a barrier too high, and a missed site too low. Searched twice as hard from another seed, 11 barriers under 2.8 eV moved by a mean of 7% (37% at worst). Higher ones are usually too high: 11 moved by a mean of 12% (39% at worst), mostly downwards. The RPA, at r²SCAN's structures, differed from 113 full shells' barriers by a mean of 4%, and VASP's r²SCAN from 14 barriers by 1%. In cells four times as large, 9 barriers at charge +1 moved by a mean of 1.4%, and 3 other saddles weren't found again. Real films have rarer and deeper traps, and other defects, than a few small cells do.", "film_alone": {"atoms_in_a_cell": {"La": 42, "O": 63}, "density_g_per_cm3": 6.2, "r²SCAN_permittivity_at_Γ_as_a_median_of_three_cells": {"static": 26.45, "optical": 4.24}, "gap_at_Γ_eV": {"r²SCAN": 3.77, "r²SCAN+rVV10": 3.68, "PBEsol": 3.3, "HSE06": 4.79, "DD-PBE0": 5.44}}, "definitions": "A cell's barrier is the highest top on the lowest chain of hops found that takes the guest from its lowest site to a site at least 10 Å away, and counts from the lowest site. The search, in r²SCAN, pulled the guest from the low sites in many directions, ran elastic bands between some of them, converged the saddles that mattered, and relaxed to both sides of each. The other methods were run only at the first site and r²SCAN's one or two highest tops, so they can miss their own highest. It's that atom's own barrier, with no field and no other defect. The charge is the whole cell's, and the barrier has no correction for its images. The film's strain energy is that of its atoms as they stand, with the guest taken away, over the untouched film. Its lasting change compares the last site with the first, each emptied and relaxed. Two of the film's atoms count as bonded up to 0.33 Å over their covalent radii's sum, unless both are Si, Ge, B or P and they share two or more N, O or C neighbours. A bond is listed as broken or made only if their distance also changes by over 0.5 Å, and a metal's contacts with metals, Si or Ge aren't listed.", "this_charge's_mean_energy_over_the_stablest_at_mid-gap_eV": {"r²SCAN": 0.0, "HSE06": 0.07}, "mean_barrier_eV": {"r²SCAN": 3.48, "r²SCAN+rVV10": 3.51, "PBEsol": 3.14, "HSE06": 3.5, "DD-PBE0": 3.53}, "methods_spread_percent_of_r²SCAN's": 11, "methods_agree_on_the_cells'_order": true, "rates": {"about": "log₁₀ of the rate a second of such a move, from each method's mean barrier, with an assumed prefactor of 10¹³ a second, no field, and the film and the charge unchanged. An error of 0.2 eV is 1.5 powers of ten at 400 °C.", "100 °C": {"r²SCAN": -34.0, "r²SCAN+rVV10": -34.4, "PBEsol": -29.4, "HSE06": -34.3, "DD-PBE0": -34.7, "r²SCAN's_slowest_and_fastest_cells": [-38.8, -29.3]}, "400 °C": {"r²SCAN": -13.1, "r²SCAN+rVV10": -13.3, "PBEsol": -10.5, "HSE06": -13.2, "DD-PBE0": -13.4, "r²SCAN's_slowest_and_fastest_cells": [-15.7, -10.5]}}, "by_cell": {"cell 1": {"search": "10 paths that a learned potential proposed, 181 pulls and 16 bands met 199 sites and 35 converged saddles, in 18,483 force calls, of which the last 2,759 gained little or nothing.", "barrier_eV": {"r²SCAN": 3.83, "r²SCAN+rVV10": 3.86, "PBEsol": 3.63, "HSE06": 3.91, "DD-PBE0": 3.92}, "r²SCAN": {"lowest_site": {"film's_bonds_changed": {"broken": {"La–O": 23}, "made": {"La–O": 25}}, "neighbours_Å": "O 2.01, O 2.10, O 2.12, O 2.12, La 3.59", "guest's_Bader_charge_e": 0.43, "cell's_moment_μB": 0, "highest_filled_level": {"over_the_film's_valence_edge_eV": 1.48, "share_on_the_guest": 0.6}, "film's_strain_energy_eV": 0.89, "atoms_within_3.6_Å_of_the_guest_xyz": "O -1.22 -1.59 0.00; O 1.65 -1.29 -0.07; O -1.83 1.04 0.15; O 1.05 1.76 0.54; La -1.87 0.18 2.32; La -0.82 2.71 -1.02; La 2.21 0.11 2.05; La 0.10 -2.64 -1.70; O 0.30 -0.28 3.35; La -3.03 -0.51 -1.42; O 1.25 2.36 -2.27; La 0.13 0.49 -3.56"}, "highest_top": {"distance_from_the_lowest_site_Å": 7.7, "film's_bonds_changed_since_then": {"broken": {"La–O": 7}, "made": {"La–O": 7}}, "neighbours_Å": "O 2.04, O 2.04, O 2.06, La 2.67, La 2.75", "guest's_Bader_charge_e": 0.35, "cell's_moment_μB": 0, "highest_filled_level": {"over_the_film's_valence_edge_eV": 1.27, "share_on_the_guest": 0.55}, "lowest_empty_level": {"over_the_film's_valence_edge_eV": 2.52, "share_on_the_guest": 0.48}, "film's_strain_energy_eV": 2.59, "atoms_within_3.6_Å_of_the_guest_xyz": "O 0.90 0.52 1.75; O -1.97 -0.55 0.11; O -0.10 -0.62 -1.97; La 1.37 -2.28 -0.13; La -0.50 2.43 1.20; La -2.22 0.60 -1.95; O 2.58 0.93 -1.37; La -1.94 -1.65 2.24; O -0.60 -3.21 1.09; La 3.05 1.29 0.98; O 1.64 3.08 0.21"}, "hops": [{"top_eV": 3.12, "top_is": "the highest point of a pull or a band, as no saddle converged", "neighbours_at_the_top_Å": "O 2.11, O 2.13, O 2.15, O 2.19, La 2.70", "next_site_eV": 1.33, "neighbours_there_Å": "O 2.11, O 2.12, O 2.13, O 2.13, La 2.81", "guest_moves_Å": 2.9, "film's_largest_move_Å": 1.4, "lesser_sites_passed": 1}, {"top_eV": 2.47, "neighbours_at_the_top_Å": "O 2.07, O 2.07, O 2.12, O 2.67, La 2.77", "next_site_eV": 0.56, "neighbours_there_Å": "O 1.98, O 2.13, O 2.14, O 2.18", "guest_moves_Å": 2.0, "film's_largest_move_Å": 0.9, "lesser_sites_passed": 3}, {"top_eV": 1.7, "neighbours_at_the_top_Å": "O 1.95, O 2.00, O 2.07, La 2.93, La 2.94", "next_site_eV": 0.81, "neighbours_there_Å": "O 2.02, O 2.05, O 2.10, O 2.15, La 2.89", "guest_moves_Å": 1.7, "film's_largest_move_Å": 1.6, "lesser_sites_passed": 3}, {"top_eV": 3.83, "neighbours_at_the_top_Å": "O 2.04, O 2.04, O 2.06, La 2.67, La 2.75", "next_site_eV": 2.67, "neighbours_there_Å": "O 2.06, O 2.06, O 2.09, O 2.20, La 2.67, La 2.78, La 2.90", "guest_moves_Å": 2.3, "film's_largest_move_Å": 2.0, "lesser_sites_passed": 2}, {"top_eV": 3.78, "neighbours_at_the_top_Å": "O 1.97, O 2.03, O 2.08, La 2.75, La 2.79, La 2.83", "next_site_eV": 1.3, "neighbours_there_Å": "O 2.06, O 2.06, O 2.14, O 2.19, La 2.82, La 2.89", "guest_moves_Å": 2.2, "film's_largest_move_Å": 3.2, "lesser_sites_passed": 2}, {"top_eV": 2.53, "neighbours_at_the_top_Å": "O 2.01, O 2.02, O 2.13, La 2.72, La 3.27", "next_site_eV": 1.86, "neighbours_there_Å": "O 2.04, O 2.08, O 2.11, O 2.13, La 2.66, La 3.50", "guest_moves_Å": 1.3, "film's_largest_move_Å": 0.9, "lesser_sites_passed": 1}], "film's_bonds_changed_at_the_end": {"broken": {"La–O": 16}, "made": {"La–O": 18}}, "lasting_change_in_the_film_eV": -0.46}}, "cell 3": {"search": "6 paths that a learned potential proposed, 220 pulls and 19 bands met 198 sites and 32 converged saddles, in 18,862 force calls, of which the last 3,837 gained little or nothing.", "barrier_eV": {"r²SCAN": 3.13, "r²SCAN+rVV10": 3.15, "PBEsol": 2.64, "HSE06": 3.1, "DD-PBE0": 3.13}, "r²SCAN": {"lowest_site": {"film's_bonds_changed": {"broken": {"La–O": 3}, "made": {"La–O": 4}}, "neighbours_Å": "O 1.87, O 1.90, La 3.40", "guest's_Bader_charge_e": 0.25, "cell's_moment_μB": 2.0, "guest's_Hirshfeld_moment_μB": 1.36, "highest_filled_level": {"over_the_film's_valence_edge_eV": 0.78, "share_on_the_guest": 0.53}, "lowest_empty_level": {"over_the_film's_valence_edge_eV": 2.43, "share_on_the_guest": 0.6}, "film's_strain_energy_eV": 2.08, "atoms_within_3.6_Å_of_the_guest_xyz": "O -1.10 -1.48 0.33; O 0.95 1.64 -0.15; La 2.10 0.65 -2.14; La -1.55 -0.61 2.73; O 1.89 0.33 2.59; O -1.80 1.83 2.13; La 2.95 -1.34 1.03; O -2.45 2.24 -0.89; La -0.82 3.31 0.56"}, "highest_top": {"distance_from_the_lowest_site_Å": 4.3, "film's_bonds_changed_since_then": {"broken": {"La–O": 2}, "made": {"La–O": 2}}, "neighbours_Å": "O 2.00, O 2.00, O 2.15, La 2.82, La 2.85", "guest's_Bader_charge_e": 0.31, "cell's_moment_μB": 2.0, "guest's_Hirshfeld_moment_μB": 1.22, "highest_filled_level": {"over_the_film's_valence_edge_eV": 0.92, "share_on_the_guest": 0.46}, "lowest_empty_level": {"over_the_film's_valence_edge_eV": 2.09, "share_on_the_guest": 0.54}, "film's_strain_energy_eV": 1.95, "atoms_within_3.6_Å_of_the_guest_xyz": "O 1.90 -0.59 0.07; O -0.75 1.58 -0.96; O -0.65 -0.34 2.02; La -2.07 1.47 1.22; La 1.48 0.86 -2.28; La 1.72 -0.04 2.46; La 1.30 -2.66 -1.10; O 0.14 -0.96 -3.07; La -2.26 0.60 -2.61; O -3.46 0.25 -0.54; La -1.20 -2.61 2.12"}, "hops": [{"top_eV": 0.89, "neighbours_at_the_top_Å": "O 1.92, O 2.20, O 2.20", "next_site_eV": 0.2, "neighbours_there_Å": "O 1.89, O 1.90, La 3.23, La 3.69", "guest_moves_Å": 1.0, "film's_largest_move_Å": 1.1, "lesser_sites_passed": 1}, {"top_eV": 1.11, "neighbours_at_the_top_Å": "O 1.97, O 2.12, O 2.20, La 3.40", "next_site_eV": 0.38, "neighbours_there_Å": "O 1.86, O 1.91, La 3.54", "guest_moves_Å": 1.3, "film's_largest_move_Å": 0.8}, {"top_eV": 3.13, "neighbours_at_the_top_Å": "O 2.00, O 2.00, O 2.15, La 2.82, La 2.85", "next_site_eV": 1.57, "neighbours_there_Å": "O 1.99, O 2.02, O 2.23", "guest_moves_Å": 4.8, "film's_largest_move_Å": 0.4, "lesser_sites_passed": 4}, {"top_eV": 2.32, "top_is": "the highest point of a pull or a band, as no saddle converged", "neighbours_at_the_top_Å": "O 2.02, O 2.04, O 2.12, La 2.68, La 2.80", "next_site_eV": 1.11, "neighbours_there_Å": "O 1.87, O 1.88, La 2.99", "guest_moves_Å": 3.3, "film's_largest_move_Å": 1.4, "lesser_sites_passed": 3}, {"top_eV": 1.89, "neighbours_at_the_top_Å": "O 1.92, O 2.01, O 2.65, La 2.94", "next_site_eV": 1.4, "neighbours_there_Å": "O 1.99, O 2.05, O 2.21, La 2.81", "guest_moves_Å": 1.4, "film's_largest_move_Å": 0.9}, {"top_eV": 1.91, "neighbours_at_the_top_Å": "O 2.04, O 2.30, O 2.32, O 2.34, La 2.89, La 3.02", "next_site_eV": 1.31, "neighbours_there_Å": "O 1.88, O 1.93, La 2.97, La 3.02, La 3.08, La 3.36", "guest_moves_Å": 1.0, "film's_largest_move_Å": 1.4}], "film's_bonds_changed_at_the_end": {"broken": {"La–O": 8}, "made": {"La–O": 5}}, "lasting_change_in_the_film_eV": -0.46}}}, "run_times": ["further relaxations at one charge, in r²SCAN at the searches' cutoff, in our DFT code, 2 runs (106 atoms): 4,588 to 14,268 s each on 16 vCPUs (Intel Xeon, Intel Xeon Platinum 8488C).", "a stretch of the search for hops, in r²SCAN at the searches' cutoff, in our DFT code, 5 runs (106 atoms): 491 to 1,654 s each on one H100.", "searches for saddles and their ends with a learned potential, and not DFT, 4 runs (106 atoms): 803 to 986 s each on one shared H100.", "saddles from proposed paths, in r²SCAN at the searches' cutoff, in our DFT code, 2 runs (106 atoms): 482 to 657 s each on one H100.", "bands that could complete a lower chain, in r²SCAN at the searches' cutoff, in our DFT code, 3 runs (106 atoms): 21 to 136 s each on one H100.", "single points in r²SCAN, with the search for lower states, in our DFT code, 8 runs (105 to 106 atoms): 82 to 3,279 s each on 8 vCPUs (AMD EPYC, AMD EPYC 9755, Intel Xeon).", "single points in r²SCAN, then r²SCAN+rVV10, then PBEsol, with the search for lower states, in our DFT code, 5 runs (106 atoms): 488 to 2,213 s each on 8 vCPUs (AMD EPYC, AMD EPYC 9755, Intel Xeon).", "single points in HSE06, then DD-PBE0, with the search for lower states, in our DFT code, 5 runs (106 atoms): 35 to 62 s each on one H100.", "relaxations of the film with the guest taken out, in r²SCAN at the searches' cutoff, in our DFT code, 2 runs (105 atoms): 681 to 839 s each on 4 vCPUs (AMD EPYC 9755)."]}